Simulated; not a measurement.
{"formula": "C11H13ON4Cl", "space_group": "P1", "property": "orbital make-up of the electronic states", "method": {"name": "r²SCAN+rVV10, with Löwdin's projections of the states", "program": "our DFT code", "known_error": "In our tests on 61 crystals, our DFT code and VASP agreed within 0.05 eV on a centre and 1 point on a share nine times in ten, but another choice of orbitals often changes a share by 10 to 60% of itself, and typically moves a centre by 0.1 eV, or by 0.3 for an early metal's d and 0.7 for a metal's p."}, "notes": ["Our DFT code projects the states on free atoms' orbitals, made orthogonal by Löwdin's method, and our own script averages over energy, so counts and shares are approximate.", "A shell's centre is the mean energy of the middle 80% of its filled states, over all its element's atoms, and its marks are the means around their 10% and 90% points. Its count includes its share of the bonds, so a formally empty shell has one too.", "What a shell has below the lowest energy that is counted, as in the 2s bands of N, O and F, is left out, so its count can be short.", "Energies are from the valence-band top, and states are counted down to −12 eV. A shell may have gaps between its marks, so its centre is a mean and needn't be a level. Weight in a distant band can pull a mark far out, and the centre too.", "The shares of the highest filled and the lowest empty state are means over any states that are degenerate with them. Those within 0.3 eV can differ, since a flatter band nearby can outweigh that state.", "The rest of the states lies in shells that aren't named, such as most elements' outer s, or in no orbital, as between the atoms.", "The remaining notes are on the crystal's structure and ground state.", "In a crystal of molecules, the gap in r²SCAN+rVV10 was typically 35 to 45% narrower than by G₀W₀ in our tests."], "structure": {"cell": {"a": 4.467, "b": 5.232, "c": 11.937, "alpha": 97.33, "beta": 92.77, "gamma": 94.1}, "sites": [["C", "1a", 0, 0, 0], ["C", "1a", -0.0124, 0.2529, 0.5761], ["C", "1a", 0.1362, 0.8778, 0.458], ["C", "1a", 0.1664, 0.1927, 0.6658], ["C", "1a", 0.2992, 0.8289, 0.143], ["C", "1a", 0.3171, 0.8191, 0.5474], ["C", "1a", 0.3342, -0.0216, 0.6507], ["C", "1a", 0.4352, 0.586, 0.1714], ["C", "1a", 0.6215, 0.0753, 0.838], ["C", "1a", 0.8174, 0.9325, 0.8913], ["C", "1a", 0.9782, 0.0976, 0.4726], ["H", "1a", 0.1226, 0.7547, 0.3776], ["H", "1a", 0.1965, 0.6591, 0.9828], ["H", "1a", 0.1975, 0.1303, 0.9884], ["H", "1a", 0.1711, 0.3162, 0.7459], ["H", "1a", 0.1774, 0.9148, 0.214], ["H", "1a", 0.2574, 0.4457, 0.191], ["H", "1a", 0.4468, 0.6519, 0.5366], ["H", "1a", 0.4789, 0.9741, 0.1287], ["H", "1a", 0.5887, 0.6351, 0.247], ["H", "1a", 0.5563, 0.2683, 0.8605], ["H", "1a", 0.7687, 0.5764, 0.0677], ["H", "1a", 0.8688, 0.1086, 0.0619], ["H", "1a", 0.8573, 0.4196, 0.5884], ["O", "1a", 0.5828, 0.465, 0.0789], ["N", "1a", 0.0902, 0.7667, 0.0437], ["N", "1a", 0.529, 0.9237, 0.7401], ["N", "1a", 0.6603, 0.6985, 0.7326], ["N", "1a", 0.835, 0.7045, 0.824], ["Cl", "1a", 0.7688, 0.1856, 0.3588]], "relaxed_in": "r²SCAN+rVV10", "starting_structure": "a measured one from the Crystallography Open Database"}, "values": {"filled_shells": {"C 2p": {"electrons_per_atom": 2.8, "centre_eV": -5.01, "lower_mark_eV": -9.3, "upper_mark_eV": -1.1}, "H 1s": {"electrons_per_atom": 0.7, "centre_eV": -5.62, "lower_mark_eV": -9.9, "upper_mark_eV": -2.1}, "O 2p": {"electrons_per_atom": 4.8, "centre_eV": -3.23, "lower_mark_eV": -7.7, "upper_mark_eV": -0.6}, "N 2p": {"electrons_per_atom": 3.2, "centre_eV": -4.39, "lower_mark_eV": -9.6, "upper_mark_eV": -0.6}, "Cl 3p": {"electrons_per_atom": 5.1, "centre_eV": -3.33, "lower_mark_eV": -6.7, "upper_mark_eV": -1.6}}, "shares_within_0.3_eV_of_the_valence_band_top_percent": {"N 2p": 38, "C 2p": 31, "O 2p": 11, "H 1s": 11, "Cl 3p": 5, "the rest": 4}, "shares_within_0.3_eV_of_the_conduction_band_bottom_percent": {"C 2p": 62, "N 2p": 32, "Cl 3p": 2, "H 1s": 1, "the rest": 5}, "shares_of_the_highest_filled_state_percent": {"N 2p": 42, "C 2p": 20, "O 2p": 18, "H 1s": 13, "Cl 3p": 2, "the rest": 4}, "shares_of_the_lowest_empty_state_percent": {"C 2p": 71, "N 2p": 22, "Cl 3p": 2, "the rest": 5}}, "ground_state": {"method": "r²SCAN+rVV10", "program": "our DFT code", "energy_above_hull_meV_per_atom": 285, "magnetic_order": "none"}, "notes_on_the_results": {"notes": ["The remaining notes are on the crystal's structure and ground state.", "Its volume ends 7% smaller than in the measured structure from which it began. The calculation leaves out thermal and zero-point expansion."]}, "run_times": {"this_property": ["Our DFT code, r²SCAN+rVV10 single point with density of states (30 atoms, 90 k-points, 715-point k-mesh for the density of states): 95 s on 16 vCPUs (AMD EPYC)."]}}